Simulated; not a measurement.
{"formula": "V5As", "space_group": "Cmmm", "property": "optical response and colour of a metal", "method": {"name": "r²SCAN", "program": "dft", "known_error": "In our tests on 21 metals, its reflectance near 633 nm missed the measured one by 4 percentage points in the median, but by 19 to 28 in copper, TiN and AuAl₂, and in an earlier test by 38 in VN."}, "notes": ["The spectrum is that of independent particles, without local fields or spin–orbit coupling. The free electrons' damping isn't calculated, but taken as 0.1 eV. The transitions between bands are smeared by 0.1 eV, and their lifetimes, which would smooth peaks and dips, are left out.", "A reflectance is a flat surface's at normal incidence, and the colour is that of its mirror reflection in daylight. They and ε are means over polarisations. The film is free-standing and has that mean ε, and the sunlight is AM1.5G. The sphere is far smaller than the wavelength, and a value for a range is a mean over photon energy. The dip is the lowest clear local minimum from 390 to 750 nm, and its place is only rough.", "These are the figures of the magnetic order that is given, and can change much with that order. The plasma energy and colour can be far off if the moments are false.", "The lowest plasmon is taken as the first energy at which ε₁ rises through zero with an ε₂ under 2, or under 5 if that zero is sharp. The strongest peak of energy loss can lie far higher. Over 8 eV ε₁ often grazes zero, so the plasmon can be many eV wide, and another zero could have counted. Its energy hasn't been tested against measurement."], "caution": "The crystal's structure or ground state is in some doubt; see the notes after the results.", "structure": {"cell": {"a": 4.095, "b": 12.174, "c": 3.199}, "sites": [["V", "2a", 0, 0, 0], ["V", "4i", 0, 0.3306, 0], ["V", "4j", 0, 0.1613, 0.5], ["As", "2c", 0.5, 0, 0.5]], "relaxed_in": "r²SCAN", "starting_structure": "a calculated one from the Alexandria database"}, "values": {"unscreened_plasma_energy_of_free_electrons_eV": 3.31, "least_unscreened_plasma_energy_over_polarisations_eV": 3.1, "polarisation_of_plasmon_and_onset": "along c", "lowest_plasmon_eV": 21.14, "interband_onset_eV": null, "reflectance_percent": {"450 nm": 54, "550 nm": 53, "633 nm": 54, "650 nm": 55}, "permittivity_at_633_nm": {"ε1": 2.4, "ε2": 23}, "dip_in_reflectance": {"wavelength_nm": 580, "reflectance_percent": 53}, "interband_ε2": {"0.5 eV": 73, "0.75 eV": 54, "1 eV": 50, "1.25 eV": 47, "1.5 eV": 38, "2 eV": 22, "3 eV": 26, "5 eV": 9.0}, "colour_CIELAB": {"L*": 78, "a*": 1, "b*": -1, "C*": 1}, "sunlight_absorbed_by_an_opaque_piece_percent": 40, "daylight_through_a_10_nm_film_percent": 19, "width_of_hyperbolic_range_eV": 0.0, "absorption_of_a_small_sphere_in_water_um2_per_um3": {"400 to 700 nm": 9.7, "700 to 1350 nm": 3.6}, "mean_interband_ε2_from_800_to_2500_nm": 51}, "ground_state": {"method": "r²SCAN", "program": "dft", "energy_above_hull_meV_per_atom": 74, "magnetic_order": "ferromagnetic"}, "notes_on_the_results": {"notes": ["The free electrons' plasma energy is 3.31 eV (3.1 along a, 3.1 along b and 3.7 along c). The plasmon is given for light polarised along c, where the crystal conducts best. That polarisation's ε₁ first rises through zero at 0.65 eV, but with an ε₂ of 63 that is too damped to count as a plasmon. The lowest zero that is sharp, or has little loss, is the plasmon at 21.14 eV.", "Up to 8 eV, the mean ε₂ of the transitions between bands has a local peak of 28 at 3.3 eV. For light polarised along c, the ε₂ of the transitions between bands is already over 1 at 0.3 eV, the lowest energy that is looked at, so no onset is given. A clear window, in which it stays under 1 just above the plasmon, is looked for only where the plasmon lies under 5 eV.", "At 633 nm, depending on the polarisation, it reflects 57% along a, 52% along b and 53% along c, a contrast of 5 points.", "The absorption of a small sphere of it in water has no strong, clear peak between 0.5 and 5 eV, but rises to 57 μm² per μm³ by 5 eV. The sphere's plasmon needs ε₁ near −3.5 and a small ε₂.", "From 1.32 eV to 1.86 eV, ε₁ is negative for one polarisation and positive for another, and that is the widest of several such stretches. But to count as hyperbolic it has to be larger in size than ε₂ in both, and no such range is 0.05 eV wide. Within that stretch it comes nearest at 1.40 eV, where ε is 5.3 + 39i along a, −6.8 + 49i along b and 0.98 + 44i along c.", "The remaining notes are on the crystal's structure and ground state.", "DFT often gives a metal weak moments that the real one lacks, so this one's may not be real."]}, "run_times": {"this_property": ["r²SCAN single point with independent-particle optics (6 atoms, 1,080 k-points, 540-point k-mesh for the optics, 92 bands, k·p interpolation between the k-points, spin-polarised): 83 s on 4 vCPUs (AMD EPYC)."]}}